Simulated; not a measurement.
{"series": "Scattering at the faces of Mo (bcc), with one adsorbed Ta in the cell", "what_changes": "the face", "about": "These values are gathered from the members' own records, and the series may have further members that aren't given here. A pair of members is compared in the methods that have both. The methods disagree on it if two put it in opposite orders, each by more than any stated margin, and it's otherwise too close to tell if one is within that margin. Signs are counted likewise. A percentage is null where the mean size is within the margin. Agreement between methods doesn't show that they're right.", "quantities": [{"quantity": "the defect's cross-section, in Å²", "methods_and_checks": ["Plane-wave PAW DFT in the DFT code gave the probabilities with which the face reflects each Bloch state at the Fermi level of a half-infinite crystal into each other one. Boltzmann's equation then gave what that costs a current along the face, with the crystal's own band velocities and one mean free path for all states. Nothing is fitted. Structures were relaxed in r²SCAN (with rVV10 under a sheet), in cells about 1 nm wide, but for steps and ordered layers. A learned potential first relaxed any defects and roughness, and annealed or melted any cover that was laid at random, which may have ordered. All methods share those structures. Faces and their endings were chosen by their geometry, and not by their energies. drift_lost is 0 for a face that keeps every electron's velocity along it, and 1 for a diffuse one, and it passes 1 where electrons are turned back. One minus it is the specularity that gives a thick film the same resistivity under Fuchs' boundary condition on this crystal's own Fermi surface. That isn't the one that the free-electron formula would fit, nor the share that keeps its wavevector. The added resistivity times the thickness is for one such face on a film that is much thicker than the mean free path, and doesn't depend on that path. Both are means over the current's directions in the face, unless one is named. A point defect's cross-section is the rise in drift_lost over the flat bare face's, times the area for each defect. The atoms are frozen. Left out are roughness on scales beyond the cell, any conduction by surface states or by a covering layer itself, collisions while an electron lingers at the face, and a thin film's own quantised bands. This method missed its lab check. The main method differed from 14 measured rises in resistivity of thin single-crystal films, of 6 elemental metals, by a factor of 1.8 on average (all too low), with a guessed roughness or cover and the other face diffuse. In the one magnet it was over fourfold too low. It differed from 12 measured effects of covering or roughening a face by a factor of 2.0 on average, and on differences between one metal's covers did hardly better than predicting none. Nearly all of those measurements are from one laboratory. No compound has a firm check. Earlier calculations of scattering at faces missed too. For adsorbates in eight small cells, a cutoff of 570 eV, a thicker slab and a denser self-consistent mesh each moved drift_lost by at most 1.5%, four times the summed k-points by at most 3% (but one bare face's by 7%), and a deeper and finer relaxation by at most 6%. Cells 1.5 times as wide moved it by at most 3% for four rough faces and by +13% for an oxidised one, and raised four lone adsorbates' cross-sections by 0 to 23%. A smearing of 0.2 eV can itself change a face's reflections. Quantum wave packets, in tight-binding models fitted to DFT, were run on wide unrelaxed films 4 to 10 nm thick, with a lifetime of 15 fs. Their rise over the bulk's resistivity was the following multiple of this model's for the same finite film: 1.07 to 1.4 for rough Cu(111) and Cu(100), 1.4 to 1.6 for rough Rh(111), 1.6 to 2.4 for rough Mo(100), 0.8 to 0.9 for flat Cu(111), 1.2 to 1.3 for flat Rh(111), and 1.6 to 1.9 for flat Mo(100). On flat Cu(100) they gave a rise of 2 to 4%, where this model gives under 0.5%."], "members": [{"member": "Mo(110)", "note": "It has one in each 112 Å².", "r²SCAN": 36.2, "PBEsol": 36.5, "LAK": 37.0}, {"member": "Mo(100)", "note": "It has one in each 159 Å². In this cell the flat bare face is reconstructed, with its outermost atoms 0.25 Å rms off the crystal's period. It may differ in another cell or when warm.", "r²SCAN": 12.7, "PBEsol": 12.4, "LAK": 13.3}, {"member": "Mo(211)", "note": "It has one in each 146 Å².", "r²SCAN": 33.7, "PBEsol": 31.4, "LAK": 36.5}], "agreement": {"margin": 1.5, "all methods": {"on_each_member's_sign": {"agree": 3, "disagree": 0}, "on_each_pair's_order": {"agree": 2, "disagree": 0, "too_close_to_tell": 1}}, "PBEsol against r²SCAN": {"on_each_member's_sign": {"agree": 3, "disagree": 0}, "on_each_pair's_order": {"agree": 3, "disagree": 0}, "mean_difference": -0.767, "mean_absolute_difference_as_percent_of_the_mean_size": 3.5, "mean_absolute_difference_in_changes_between_members_as_percent_of_their_mean_size": 11.1}, "LAK against r²SCAN": {"on_each_member's_sign": {"agree": 3, "disagree": 0}, "on_each_pair's_order": {"agree": 2, "disagree": 0, "too_close_to_tell": 1}, "mean_difference": 1.4, "mean_absolute_difference_as_percent_of_the_mean_size": 5.1, "mean_absolute_difference_in_changes_between_members_as_percent_of_their_mean_size": 9.4}}}, {"quantity": "the rise in resistivity times thickness for one defect on each nm², in µΩ cm nm", "methods_and_checks": ["Plane-wave PAW DFT in the DFT code gave the probabilities with which the face reflects each Bloch state at the Fermi level of a half-infinite crystal into each other one. Boltzmann's equation then gave what that costs a current along the face, with the crystal's own band velocities and one mean free path for all states. Nothing is fitted. Structures were relaxed in r²SCAN (with rVV10 under a sheet), in cells about 1 nm wide, but for steps and ordered layers. A learned potential first relaxed any defects and roughness, and annealed or melted any cover that was laid at random, which may have ordered. All methods share those structures. Faces and their endings were chosen by their geometry, and not by their energies. drift_lost is 0 for a face that keeps every electron's velocity along it, and 1 for a diffuse one, and it passes 1 where electrons are turned back. One minus it is the specularity that gives a thick film the same resistivity under Fuchs' boundary condition on this crystal's own Fermi surface. That isn't the one that the free-electron formula would fit, nor the share that keeps its wavevector. The added resistivity times the thickness is for one such face on a film that is much thicker than the mean free path, and doesn't depend on that path. Both are means over the current's directions in the face, unless one is named. A point defect's cross-section is the rise in drift_lost over the flat bare face's, times the area for each defect. The atoms are frozen. Left out are roughness on scales beyond the cell, any conduction by surface states or by a covering layer itself, collisions while an electron lingers at the face, and a thin film's own quantised bands. This method missed its lab check. The main method differed from 14 measured rises in resistivity of thin single-crystal films, of 6 elemental metals, by a factor of 1.8 on average (all too low), with a guessed roughness or cover and the other face diffuse. In the one magnet it was over fourfold too low. It differed from 12 measured effects of covering or roughening a face by a factor of 2.0 on average, and on differences between one metal's covers did hardly better than predicting none. Nearly all of those measurements are from one laboratory. No compound has a firm check. Earlier calculations of scattering at faces missed too. For adsorbates in eight small cells, a cutoff of 570 eV, a thicker slab and a denser self-consistent mesh each moved drift_lost by at most 1.5%, four times the summed k-points by at most 3% (but one bare face's by 7%), and a deeper and finer relaxation by at most 6%. Cells 1.5 times as wide moved it by at most 3% for four rough faces and by +13% for an oxidised one, and raised four lone adsorbates' cross-sections by 0 to 23%. A smearing of 0.2 eV can itself change a face's reflections. Quantum wave packets, in tight-binding models fitted to DFT, were run on wide unrelaxed films 4 to 10 nm thick, with a lifetime of 15 fs. Their rise over the bulk's resistivity was the following multiple of this model's for the same finite film: 1.07 to 1.4 for rough Cu(111) and Cu(100), 1.4 to 1.6 for rough Rh(111), 1.6 to 2.4 for rough Mo(100), 0.8 to 0.9 for flat Cu(111), 1.2 to 1.3 for flat Rh(111), and 1.6 to 1.9 for flat Mo(100). On flat Cu(100) they gave a rise of 2 to 4%, where this model gives under 0.5%."], "members": [{"member": "Mo(110)", "note": "It has one in each 112 Å².", "r²SCAN": 3.82, "PBEsol": 3.74, "LAK": 4.03}, {"member": "Mo(100)", "note": "It has one in each 159 Å². In this cell the flat bare face is reconstructed, with its outermost atoms 0.25 Å rms off the crystal's period. It may differ in another cell or when warm.", "r²SCAN": 1.62, "PBEsol": 1.52, "LAK": 1.79}, {"member": "Mo(211)", "note": "It has one in each 146 Å².", "r²SCAN": 3.87, "PBEsol": 3.5, "LAK": 4.33}], "agreement": {"margin": 0.2, "all methods": {"on_each_member's_sign": {"agree": 3, "disagree": 0}, "on_each_pair's_order": {"agree": 2, "disagree": 1}}, "PBEsol against r²SCAN": {"on_each_member's_sign": {"agree": 3, "disagree": 0}, "on_each_pair's_order": {"agree": 2, "disagree": 0, "too_close_to_tell": 1}, "mean_difference": -0.183, "mean_absolute_difference_as_percent_of_the_mean_size": 5.9, "mean_absolute_difference_in_changes_between_members_as_percent_of_their_mean_size": 12.9}, "LAK against r²SCAN": {"on_each_member's_sign": {"agree": 3, "disagree": 0}, "on_each_pair's_order": {"agree": 2, "disagree": 0, "too_close_to_tell": 1}, "mean_difference": 0.28, "mean_absolute_difference_as_percent_of_the_mean_size": 9.0, "mean_absolute_difference_in_changes_between_members_as_percent_of_their_mean_size": 12.9}}}]}